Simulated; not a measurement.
{"step": "CHCCHCCH* → CHCCH* + CHC*", "face": "PtSi(011)", "about": "Part of a network of reactions for the thermal atomic layer deposition of PtSi on itself. The slab was cut from the crystal at rev-vdW-DF2's lattice (a = 5.657, b = 3.626, c = 5.967 Å), and is 8.2 Å thick, with its lowest 50% of atoms held and Si outermost. In rev-vdW-DF2 it had the lowest surface energy of 37 endings of 9 low-index faces that aren't polar, each in its smallest cell, at chemical potentials midway between those of the film's equilibria with its two neighbouring solids. In rev-vdW-DF2's tests of this slab with Cl, CO and an adatom, a finer k-mesh than the energies' moved an energy of adsorption by up to 0.02 eV (1.4%), and more held layers by 0.11 eV (9.7%), where the percentages are of those energies' mean size.", "method": "Plane-wave PAW DFT in our DFT code. rev-vdW-DF2 made the structures and vibrations, from starts that learned potentials proposed, and r²SCAN+rVV10, optB88-vdW and RPBE are single points on those structures. optB88-vdW is close kin to rev-vdW-DF2, so their agreement shows little, and RPBE has no dispersion, so it binds large fragments too weakly. A star marks what is adsorbed. Each fragment is alone in its cell on a clean face, where a film that grows is crowded and rough. Energies are electronic, with no zero-point energy unless they say so. The slab is Pt48Si48, with its lowest 48 atoms held, in a cell of 1.58 nm² by 25 Å, with a dipole correction. Its k-mesh is 2×2 shifted for structures and 2×2 shifted for energies, which are extrapolated from a Gaussian smearing of 0.2 eV. Each energy had a search for lower electronic states. rev-vdW-DF2's also tested for a magnet, and the other methods have spin only where it found one. Wavenumbers are with the slab held still, so by the reduced mass the stretch of a bond to one of its atoms is too low, by up to about half where that atom is much the lighter. Reactants and products are each at their lowest found, and apart, from runs that aren't among those timed here. Atoms count as bonded within 1.22 times the sum of their covalent radii plus 0.1 Å, and hollows of different stacking aren't told apart.", "search": "The learned potential PET-MAD began 18 scans and 40 guesses with the bonds half made, and refined the lowest, which it also tried at 24 other places. Another learned potential climbed from 32 copies of the lowest tops. DFT tried 2 of the lowest paths, and a lower one may exist. Moves between sites and conformers are taken to be faster than the step. One calculator jumped between all these structures, which is the likely cause of any warning on its trajectory's energy.", "known_errors": ["Against 15 barriers of small molecules on Ru, Rh, Ir and NiAl, derived from measurements (three are those of functionals that match molecular beams, one of them RPBE), the mean absolute error was 0.41 eV (46% of the mean size) in rev-vdW-DF2, 0.50 (55%) in r²SCAN+rVV10, 0.35 (39%) in optB88-vdW and 0.16 (18%) in RPBE. On average rev-vdW-DF2 put the 7 from the gas 0.56 eV (77%) too low, the 5 splittings on the surface 0.29 eV (31%) too low and the 3 recombinations 0.28 eV (22%) too high. In rev-vdW-DF2, 29 differences between them of over 0.2 eV (0.87 on average) were 58% off, and 86% had the right sign. So rev-vdW-DF2 missed our pass mark (0.2 eV and 25%, with differences under 50% off and 85% right in sign). RPBE met it. Trends between faces are barely tested. No measured case had a halogen, a precursor or a large ligand, or was on Mo or a silicide.", "A random 162 steps were searched again on PET-MAD alone, about three times as hard and from another seed. In rev-vdW-DF2 its top was over 0.1 eV lower (about 14% of a typical barrier) in 24, and that much higher in 11. Only 10 of the lower ones were converged saddles that lead to the products, and those were at most 0.5 eV lower.", "As a test of the program alone, VASP made r²SCAN+rVV10 single points on the same structures for 1099 steps of smaller fragments without spin. Its barriers differed from our DFT code's by a mean 0.004 eV (0.6% of their mean size), and by at most 0.03."], "outcome": "The top is a saddle that was converged on DFT's forces, with a negative curvature along its mode. DFT relaxations from its two sides gave the structures before and after it. Those could stop at 0.05 eV/Å, so either may be a shelf and no true minimum.", "top_above_the_reactants_eV": {"rev-vdW-DF2": 2.22, "r²SCAN+rVV10": 2.34, "optB88-vdW": 2.24, "RPBE": 2.09, "range": "0.25 eV, 11% of their mean size (0.12 eV without RPBE)"}, "reaction_energy_eV": {"rev-vdW-DF2": 0.59, "r²SCAN+rVV10": 0.53, "optB88-vdW": 0.47, "RPBE": 0.19, "range": "0.40 eV, 90% of their mean size (0.12 eV without RPBE)", "signs": "agree"}, "rates": {"about": "By transition-state theory, at kT/h over the highest in free energy of the top and the two sides, with no tunnelling, diffusion or count of equivalent paths. Where two fragments meet, a constant is per site, and is to be multiplied by both coverages. The adsorbate's atoms vibrate harmonically on a rigid slab, with imaginary modes and those under 50 cm⁻¹ raised to that, which understates the entropy of what is loosely bound.", "°C": [200, 300, 400], "forward": {"rev-vdW-DF2_zero_point_change_to_the_top_eV": -0.11, "rev-vdW-DF2_prefactor_over_the_top_at_300_°C_per_s": "2.0e+13", "log10_rate_constant_per_s": {"rev-vdW-DF2": [-9.3, -5.3, -2.4], "r²SCAN+rVV10": [-10.5, -6.3, -3.3], "optB88-vdW": [-9.4, -5.4, -2.5], "RPBE": [-7.9, -4.1, -1.4], "range": [2.6, 2.2, 1.9], "range_without_RPBE": [1.2, 1.0, 0.9]}}, "backward": {"rev-vdW-DF2_zero_point_change_to_the_top_eV": -0.03, "rev-vdW-DF2_prefactor_over_the_top_at_300_°C_per_s": "3.4e+11", "log10_rate_constant_per_s": {"rev-vdW-DF2": [-5.6, -2.6, -0.6], "r²SCAN+rVV10": [-7.5, -4.2, -1.9], "optB88-vdW": [-7.0, -3.8, -1.5], "RPBE": [-8.4, -4.9, -2.5], "range": [2.8, 2.3, 1.9], "range_without_RPBE": [1.9, 1.6, 1.3]}}}, "in_rev-vdW-DF2": {"apart": {"CHCCHCCH*": "C to 1 Si; C to 1 Pt and 1 Si (×2)", "CHCCH*": "C to 1 Si (×2)", "CHC*": "C to 1 Si"}, "along_the_path": {"before": {"eV_against_the_top_on_the_structures_mesh": -1.01, "parting_C4–C6_Å": 1.47, "bonded": "C to 1 Si (×2); C to 1 Pt"}, "top": {"eV_against_the_top_on_the_structures_mesh": 0.0, "parting_C4–C6_Å": 2.15, "bonded": "C to 1 Si (×3); C to 1 Pt and 1 Si"}, "after": {"eV_against_the_top_on_the_structures_mesh": -0.86, "parting_C4–C6_Å": 3.74, "bonded": "C to 1 Si (×3); C to 1 Pt and 1 Si"}}, "at_the_top": {"bonds_to_the_slab_Å": {"C1–Si(s)": [1.96], "C4–Si(s)": [1.95], "C6–Pt(s)": [2.11], "C6–Si(s)": [2.38], "C7–Si(s)": [1.91]}, "own_bonds_Å": {"C1–H2": 1.09, "C1–C3": 1.31, "C3–C4": 1.34, "C4–H5": 1.09, "C6–C7": 1.33, "C7–H8": 1.09}, "bader_charge_e": -1.85, "bader_charges_e": {"C1": -0.51, "H2": 0.1, "C3": -0.24, "C4": -0.49, "H5": 0.09, "C6": -0.22, "C7": -0.68, "H8": 0.09}, "work_function_eV": {"clean": 5.07, "with_it": 4.64}, "d_band_centre_of_the_bonded_atoms_when_clean_eV": -3.52, "largest_move_of_a_slab_atom_Å": 0.18, "wavenumbers_cm-1": "373i 117 172 177 255 312 369 384 438 523 531 579 618 666 830 947 986 1038 1142 1466 1739 3046 3054 3106", "structure_Å": "C1 0.00 0.00 1.59; H2 -1.02 0.18 1.94; C3 1.04 0.72 1.91; C4 2.20 1.38 1.76; H5 3.01 1.30 2.49; C6 2.16 3.44 1.14; C7 3.07 4.23 1.68; H8 3.53 4.28 2.67; Si(s) 0.16 -1.11 -0.02; Si(s) 2.62 1.33 -0.14; Pt(s) 1.80 3.49 -0.94; Si(s) 3.80 4.73 -0.01"}}, "run_times": ["a search for a fragment's poses with the learned potential PET-MAD (104 atoms): 726 s on 16 vCPUs (Intel Xeon).", "a search for a step's saddles with the learned potential PET-MAD (104 atoms): 1,694 s on 16 vCPUs (Intel Xeon).", "rev-vdW-DF2 search for a saddle and its ends in our DFT code, with the learned potential PET-MAD choosing the steps, 2 runs (104 atoms): 743 to 789 s each on 16 vCPUs (AMD EPYC).", "rev-vdW-DF2 relaxation of a slab in our DFT code (96 atoms): 43 s on 16 vCPUs (AMD EPYC).", "rev-vdW-DF2 single point on a slab in our DFT code, with a search for lower electronic states, 3 runs (96 to 104 atoms): 25 to 328 s each on 16 vCPUs (AMD EPYC).", "r²SCAN+rVV10 single point on a slab in our DFT code, with a search for lower electronic states, 2 runs (96 to 104 atoms): 137 to 331 s each on 16 vCPUs (AMD EPYC, Intel Xeon).", "optB88-vdW single point on a slab in our DFT code, with a search for lower electronic states, 2 runs (96 to 104 atoms): 42 to 108 s each on 16 vCPUs (AMD EPYC, Intel Xeon).", "RPBE single point on a slab in our DFT code, with a search for lower electronic states, 2 runs (96 to 104 atoms): 25 to 57 s each on 16 vCPUs (AMD EPYC, Intel Xeon).", "searches for saddles and their ends with a learned potential, and not DFT (104 atoms): 19 s on one shared H100.", "rev-vdW-DF2 force constants of an adsorbate by finite differences in our DFT code, 2 runs (104 atoms): 560 to 668 s each on 16 vCPUs (AMD EPYC)."]}